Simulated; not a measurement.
{"formula": "AlPO4", "space_group": "P-1", "property": "spin–orbit splittings at the band edges", "method": {"name": "r²SCAN with spin–orbit coupling", "program": "dft", "known_error": "In our tests on 11 semiconductors with no atom heavier than tellurium, r²SCAN's split-off energies were typically 5% under the measured ones (in Carrier and Wei, arXiv:cond-mat/0403409), while its gaps are usually too narrow, and its spin splittings have had only one test against measurement (Sakano et al., arXiv:1205.3005)."}, "notes": ["The bands, and so the gap, were made self-consistent with spin–orbit coupling, with no atom moved.", "The crystal has an inversion, which with time reversal keeps every level twofold, so no band's spins are split.", "Coordinates of k are in the reciprocal axes of the conventional cell.", "The remaining notes are on the crystal's structure and ground state.", "The measured crystal that matches it was made under high pressure, and may be only metastable at normal pressure.", "A real form can lie above another if it is made at high pressure or temperature. DFT can also misrank two forms, as r²SCAN puts rutile above anatase, and hcp Co above bcc.", "The gap in r²SCAN is typically 20 to 30% too narrow, by our tests."], "caution": "The crystal's structure or ground state is in some doubt; see the notes after the results.", "structure": {"cell": {"a": 6.139, "b": 7.528, "c": 8.595, "alpha": 98.13, "beta": 104.67, "gamma": 102.09}, "sites": [["Al", "2i", 0.0172, 0.1995, 0.4795], ["Al", "2i", 0.238, 0.8102, 0.0812], ["Al", "2i", 0.4682, 0.3953, 0.7109], ["P", "2i", 0.0093, 0.5069, 0.7599], ["P", "2i", 0.2002, 0.0961, 0.8436], ["P", "2i", 0.4773, 0.1981, 0.3699], ["O", "2i", 0.0532, 0.3584, 0.345], ["O", "2i", 0.0621, 0.0315, 0.6551], ["O", "2i", 0.0671, 0.199, 0.9325], ["O", "2i", 0.1377, 0.3809, 0.6736], ["O", "2i", 0.1711, 0.593, 0.928], ["O", "2i", 0.2242, 0.6222, 0.2337], ["O", "2i", 0.2617, 0.9368, 0.9158], ["O", "2i", 0.2803, 0.8059, 0.5387], ["O", "2i", 0.3429, 0.0204, 0.2494], ["O", "2i", 0.3558, 0.2304, 0.5119], ["O", "2i", 0.4391, 0.2331, 0.8509], ["O", "2i", 0.4781, 0.366, 0.2879]], "relaxed_in": "r²SCAN", "starting_structure": "a measured one from the Crystallography Open Database"}, "values": {"r²SCAN_gap_without_the_coupling_eV": 6.53, "r²SCAN_gap_with_the_coupling_eV": 6.53, "valence_top_at": "near k = (0.33, 0.37, 0)", "conduction_bottom_at": "Γ", "valence_spin_splitting_meV": 0, "valence_spin_splitting_coefficient_α_eV_Å": 0, "conduction_spin_splitting_meV": 0, "conduction_spin_splitting_coefficient_α_eV_Å": 0}, "measured": ["Measured on AlPO4 (phase not stated): optical gap 8.1 eV."], "ground_state": {"method": "r²SCAN", "program": "dft", "energy_above_hull_meV_per_atom": 39, "magnetic_order": "none"}, "notes_on_the_results": {"notes": ["Without the coupling, neither edge is a threefold level that lies clear of the other bands, so no split-off energy is given.", "The remaining notes are on the crystal's structure and ground state.", "The crystal lies 39 meV per atom above another structure of this formula, a measured one (COD 9010367) in space group P3_121."]}, "run_times": {"this_property": ["r²SCAN+SOC single point with band energies (36 atoms, 36 k-points, with a search for the band edges over many further k-points): 23 s on 16 vCPUs (AMD EPYC)."]}}